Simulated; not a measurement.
{"material": "amorphous MgAl₂O₄", "defect": "interstitial C", "method": "These results are calculated by density functional theory, in the hybrid HSE06 unless a key names another functional. The film is modelled by 6 periodic cells, with no surface, which were chosen from 8 for a low energy and a wide gap. First the learned potential PET-MAD-S 1.6 quenched them from the melt at about 60 K/ps, with springs to keep hot anions from pairing. r²SCAN then aged each by keeping whichever of over 100 local disturbances lowered it, and r²SCAN+rVV10 relaxed it to zero stress. Plain r²SCAN then relaxed its atoms once more. Each site is a random hollow of a cell. The film only relaxes about the defect, and isn't melted or annealed with it, so an impurity that was there during growth may be bonded otherwise. The search can move the defect by a bond or more, and to another place at each charge. Our plane-wave PAW DFT code relaxed each charge at fixed volume and spin, first in r²SCAN (500 eV) from distorted starts and from the neighbouring charges' structures, and then in HSE06 (450 eV) from the best of those, at the k-point (¼, ¼, ¼), with Γ too for the band edges. Spin–orbit coupling and zero-point motion are left out. Charged cells have Kumagai and Oba's correction, and vertical levels that of Gake et al., both in our own code, with the film's dielectric constants from perturbation theory in r²SCAN, at Γ in one to three of its cells.", "known_error": "In our tests, mostly on vacancies, H and main-group guests in oxides and nitrides, a site's thermodynamic level in HSE06 moved by 0.05 eV in VASP at the same structures (root mean square), by 0.2 in a cell four times as large, and by 0.2 with 60% more starts, which moved a mean of six sites by 0.1. Most hardly moved, and a few by 1 eV or more. Those starts moved HSE06's vertical levels by 0.4 eV, and formation energies in both HSE06 and r²SCAN by 0.2, apart from two sites in Si₃N₄. Where we compared them, HSE06's gaps of such cells lay from about 1.5 eV under measured ones (SiO₂ and AlN) to about 1 over (Nb₂O₅), so whether a level near an edge is in a real film's gap isn't settled.", "check_against_measurements": "In HSE06, eleven vertical levels in amorphous oxides were 0.9 eV from measured absorption, photoemission and detrapping energies (root mean square), which misses our bar of 0.6, though an absorption also has the attraction that these leave out. The error in a change was 1.2 eV, against 2.1 for predicting none. HSE06's thermodynamic levels in two silicate glasses failed against redox potentials in melts: under 80% of pairs were in order, and changes were worse than predicting none. A melt compensates each charge and these cells don't, and the errors follow the defect's charge, by about 1 eV for each unit.", "definitions": "A level is the Fermi level at which two relaxed charges are equal in energy, whatever barrier lies between them. A vertical level keeps the atoms of its first charge, and has no attraction between electron and hole. Each method's edges are its own highest filled and lowest empty levels of the same cell with nothing added. They can be tail states, and they and the film's own traps can lie on the miscoordinated atoms that a fast quench leaves. U is the level at which a charge gains an electron less that at which it loses one. It is given only at sites where every carrier is on or beside the defect, and the spin on the C changes in both steps with no bond between anions made or broken, so its mean needn't be the difference of the mean levels. A carrier counts as spread if under about half of it lies in a sphere of 15 atoms' volume. So small a cell can't hold a shallow, hydrogen-like state. A state with no unpaired electron is spin-restricted. Each method has its own state of each charge, which is the lowest that it found, except that one with a spread carrier has to be 0.7 eV lower to count, and one with a carrier trapped elsewhere 0.5 eV. Charges that weren't tried can be lower, as the film itself can trap further carriers. A bond is any contact within 0.45 Å of the covalent radii's sum that no third atom bridges at over 80°. Formation energies have the Fermi level at the method's own valence edge, and exchange atoms with graphite. They leave out what the glass itself gained, where undoing the defect shows a gain. If the C held all the change, its formal valence would be the charge. An atom's spin or share is that in its Voronoi cell.", "charges_tried": ["+3", "+2", "+1", "0", "−1", "−2", "−3"], "charges_left_out_as_too_large_for_the_cell": ["+4", "−4"], "site": "2 of 6", "place_angstrom": [8.05, 6.58, 0.89], "the_host_cells_atoms_by_number_of_bonds_in_r2scan": {"Al": {"4": 19, "5": 10, "6": 1}, "Mg": {"4": 4, "5": 9, "6": 2}, "O": {"3": 37, "4": 21, "5": 2}}, "structure_before_relaxing_made_from_the_r2scan_host": {"lattice_angstrom": [[10.56, -0.087, -0.079], [-0.087, 10.398, -0.064], [-0.079, -0.064, 10.537]], "positions_angstrom": {"Al1": [5.94, 4.64, 3.95], "Al2": [5.95, 8.76, 10.22], "Al3": [5.32, 10.09, 2.38], "Al4": [1.57, 4.06, 5.1], "Al5": [8.89, 0.0, 6.68], "Al6": [9.71, 3.0, 6.85], "Al7": [7.87, 10.24, 4.1], "Al8": [3.29, 1.62, 6.0], "Al9": [7.21, 6.09, 9.44], "Al10": [3.18, 3.06, 10.16], "Al11": [3.85, 9.22, 8.39], "Al12": [7.29, 5.31, 6.71], "Al13": [7.19, 7.39, 4.43], "Al14": [5.62, 9.8, 5.71], "Al15": [7.66, 0.69, 9.35], "Al16": [1.58, 4.3, 8.34], "Al17": [3.23, 5.03, 2.87], "Al18": [1.91, 7.24, 1.39], "Al19": [8.94, 4.17, 0.92], "Al20": [9.5, 0.74, 1.58], "Al21": [7.02, 2.3, 2.41], "Al22": [2.99, 9.63, 4.07], "Al23": [2.11, 7.1, 7.51], "Al24": [0.29, 9.25, 0.01], "Al25": [0.28, 5.65, 2.69], "Al26": [8.62, 8.23, 8.34], "Al27": [1.85, 6.88, 4.58], "Al28": [1.07, 2.92, 1.7], "Al29": [1.96, 0.83, 8.61], "Al30": [5.17, 1.2, 8.77], "Mg31": [10.23, 6.02, 9.62], "Mg32": [6.69, 2.31, 6.57], "Mg33": [3.83, 2.1, 2.9], "Mg34": [4.25, 4.38, 7.03], "Mg35": [10.3, 2.08, 9.4], "Mg36": [4.41, 6.1, 9.24], "Mg37": [8.94, 4.28, 4.41], "Mg38": [4.57, 6.79, 5.51], "Mg39": [6.35, 3.65, 9.91], "Mg40": [0.56, 1.37, 4.51], "Mg41": [9.75, 6.82, 6.17], "Mg42": [5.39, 6.77, 1.65], "Mg43": [0.98, 9.42, 6.35], "Mg44": [2.75, 0.15, 0.73], "Mg45": [10.33, 8.89, 3.32], "O46": [0.87, 0.31, 9.89], "O47": [1.13, 6.06, 8.43], "O48": [6.85, 2.01, 8.51], "O49": [5.71, 8.7, 1.39], "O50": [0.41, 5.51, 4.59], "O51": [5.92, 5.77, 0.06], "O52": [4.77, 2.57, 9.85], "O53": [8.52, 5.19, 10.15], "O54": [1.61, 4.31, 2.65], "O55": [6.11, 6.34, 3.42], "O56": [0.61, 6.15, 0.96], "O57": [1.29, 9.89, 4.38], "O58": [5.68, 4.97, 5.69], "O59": [5.03, 10.1, 7.43], "O60": [9.62, 1.39, 7.53], "O61": [6.12, 9.73, 3.87], "O62": [10.45, 3.32, 0.46], "O63": [2.68, 2.33, 1.16], "O64": [8.12, 0.9, 2.69], "O65": [4.63, 2.36, 6.94], "O66": [4.52, 8.06, 9.48], "O67": [2.53, 2.45, 4.56], "O68": [10.39, 3.8, 8.21], "O69": [9.96, 8.0, 9.45], "O70": [9.0, 1.08, -0.07], "O71": [9.61, 8.75, 6.77], "O72": [0.25, 1.66, 2.55], "O73": [1.13, 7.42, 6.07], "O74": [-0.03, 3.13, 5.34], "O75": [9.53, 0.26, 4.97], "O76": [7.96, 9.85, 8.13], "O77": [8.36, 6.48, 7.75], "O78": [3.07, 4.66, 9.46], "O79": [8.13, 3.71, 6.42], "O80": [8.14, 6.05, 5.21], "O81": [3.52, 0.34, 9.36], "O82": [7.22, 0.48, 5.85], "O83": [3.3, 7.98, 4.54], "O84": [6.11, 8.03, 5.73], "O85": [5.53, 1.43, 2.25], "O86": [2.94, 5.44, 4.57], "O87": [2.28, 4.03, 6.73], "O88": [1.94, 0.85, 6.87], "O89": [2.26, 8.82, 7.86], "O90": [4.11, 0.25, 5.17], "O91": [1.86, 2.53, 9.07], "O92": [3.5, 10.23, 2.47], "O93": [10.05, 9.51, 1.48], "O94": [7.49, 3.19, 0.99], "O95": [1.05, 7.36, 3.04], "O96": [9.29, 4.79, 2.52], "O97": [6.24, 5.06, 8.22], "O98": [1.91, 8.72, 0.55], "O99": [3.41, 6.4, 1.8], "O100": [7.15, 3.38, 3.81], "O101": [6.13, 0.09, 10.0], "O102": [7.28, 7.84, 9.6], "O103": [3.73, 6.42, 7.29], "O104": [4.6, 3.99, 2.98], "O105": [8.44, 8.5, 3.86], "C106": [8.05, 6.58, 0.89]}}, "gap_in_hse06_ev": 5.35, "gap_in_r2scan_ev": 4.29, "levels": [{"charges": "+3/+2", "above_valence_edge_in_hse06_ev": 1.33, "below_conduction_edge_in_hse06_ev": 4.02, "above_valence_edge_in_r2scan_ev": 0.48}, {"charges": "+2/+1", "above_valence_edge_in_hse06_ev": 3.59, "below_conduction_edge_in_hse06_ev": 1.76, "above_valence_edge_in_r2scan_ev": 2.71}, {"charges": "+1/0", "above_valence_edge_in_hse06_ev": 2.86, "below_conduction_edge_in_hse06_ev": 2.49, "above_valence_edge_in_r2scan_ev": 2.06}, {"charges": "0/−1", "above_valence_edge_in_hse06_ev": 3.77, "below_conduction_edge_in_hse06_ev": 1.58, "above_valence_edge_in_r2scan_ev": 2.78}, {"charges": "−1/−2", "above_valence_edge_in_hse06_ev": 5.1, "below_conduction_edge_in_hse06_ev": 0.25, "above_valence_edge_in_r2scan_ev": 4.19}, {"charges": "−2/−3", "above_valence_edge_in_hse06_ev": 3.88, "below_conduction_edge_in_hse06_ev": 1.47, "above_valence_edge_in_r2scan_ev": 2.87}, {"charges": "+2/0", "above_valence_edge_in_hse06_ev": 3.23, "below_conduction_edge_in_hse06_ev": 2.12, "above_valence_edge_in_r2scan_ev": 2.38}, {"charges": "−1/−3", "above_valence_edge_in_hse06_ev": 4.49, "below_conduction_edge_in_hse06_ev": 0.86, "above_valence_edge_in_r2scan_ev": 3.53}], "vertical_levels": [{"from_charge": "+2", "to_charge": "+3", "above_valence_edge_in_hse06_ev": -0.94, "below_conduction_edge_in_hse06_ev": 6.29, "notes_on_hse06": ["Here it lies within the valence band."]}, {"from_charge": "+1", "to_charge": "+2", "above_valence_edge_in_hse06_ev": 1.02, "below_conduction_edge_in_hse06_ev": 4.33}, {"from_charge": "0", "to_charge": "+1", "above_valence_edge_in_hse06_ev": 1.06, "below_conduction_edge_in_hse06_ev": 4.29}, {"from_charge": "0", "to_charge": "−1", "above_valence_edge_in_hse06_ev": 5.45, "below_conduction_edge_in_hse06_ev": -0.11, "notes_on_hse06": ["Here it lies within the conduction band."]}, {"from_charge": "−1", "to_charge": "0", "above_valence_edge_in_hse06_ev": 1.74, "below_conduction_edge_in_hse06_ev": 3.61}, {"from_charge": "−1", "to_charge": "−2", "above_valence_edge_in_hse06_ev": 6.4, "below_conduction_edge_in_hse06_ev": -1.06, "notes_on_hse06": ["Here it lies within the conduction band."]}, {"from_charge": "−2", "to_charge": "−1", "above_valence_edge_in_hse06_ev": 2.93, "below_conduction_edge_in_hse06_ev": 2.41}, {"from_charge": "−3", "to_charge": "−2", "above_valence_edge_in_hse06_ev": 2.57, "below_conduction_edge_in_hse06_ev": 2.78}], "u_by_charge_in_hse06_ev": {"+2": 2.26, "+1": -0.73, "0": 0.9, "−1": 1.33, "−2": -1.21}, "states_in_hse06": [{"charge": "+3", "unpaired_electrons": 1, "carriers": "on or beside the defect", "lowest_of_the_charges_tried_at_fermi_levels": "below 1.33 eV", "formation_energy_in_r2scan_ev": -0.47, "correction_included_in_hse06_ev": 1.88, "bonds_of_the_added_C": "O at 1.34, O at 1.39, O at 1.40 Å", "atoms_with_most_spin": [{"atom": "C106", "spin": 0.64}, {"atom": "O51", "spin": 0.11, "from_the_added_atom_angstrom": 1.3, "bonds": "C at 1.34, Mg at 1.97, Mg at 2.11 Å"}], "other_minima": [{"uncorrected_energy_over_this_in_hse06_ev": 0.27, "unpaired_electrons": 1}], "unpaired_electrons_tried_in_either_method": [1], "starts": {"HSE06": 2, "r²SCAN": 27}, "largest_force_ev_per_angstrom": 0.015, "relaxed_positions_of_atoms_that_moved_over_0.15_angstrom": {"Al2": [6.21, 8.76, 10.22], "Al3": [5.25, 9.87, 2.54], "Al4": [1.79, 4.04, 4.99], "Al9": [5.48, 6.95, 7.79], "Al10": [3.26, 3.05, 10.56], "Al11": [3.94, 9.36, 8.53], "Al12": [7.47, 5.36, 6.68], "Al13": [7.06, 7.49, 4.49], "Al14": [5.52, 9.73, 5.8], "Al16": [1.52, 4.18, 8.22], "Al17": [3.11, 5.06, 2.51], "Al18": [2.2, 7.92, 1.99], "Al21": [6.91, 2.19, 2.31], "Al22": [2.82, 9.5, 4.24], "Al23": [2.31, 6.99, 7.63], "Al26": [8.93, 8.21, 8.18], "Al27": [1.8, 6.98, 4.77], "Al29": [2.09, 1.03, 8.82], "Al30": [5.19, 1.41, 8.71], "Mg31": [9.97, 5.88, 8.96], "Mg33": [3.83, 2.2, 3.09], "Mg36": [2.22, 6.23, 10.65], "Mg37": [8.78, 4.29, 4.32], "Mg38": [4.49, 6.55, 5.21], "Mg39": [6.39, 3.99, 9.81], "Mg40": [0.5, 1.54, 4.53], "Mg41": [9.69, 7.06, 5.71], "Mg43": [1.18, 9.42, 6.64], "Mg44": [2.85, 0.13, 0.86], "Mg45": [10.37, 9.21, 3.55], "O47": [1.62, 5.85, 8.85], "O50": [0.22, 6.09, 4.4], "O51": [6.39, 5.9, 0.3], "O52": [4.75, 2.89, 9.72], "O53": [8.46, 5.41, 10.24], "O54": [1.45, 4.18, 2.89], "O55": [5.92, 6.41, 3.58], "O56": [0.98, 6.57, 1.52], "O57": [1.33, 10.24, 4.77], "O58": [5.61, 4.79, 5.61], "O59": [4.96, 10.24, 7.43], "O61": [6.12, 9.26, 4.01], "O63": [2.63, 2.07, 1.35], "O64": [7.97, 0.72, 2.62], "O66": [5.0, 8.06, 9.1], "O67": [2.62, 2.45, 4.68], "O68": [10.34, 3.95, 8.15], "O69": [10.18, 7.9, 9.36], "O71": [9.79, 8.92, 6.7], "O72": [0.07, 1.69, 2.56], "O73": [1.13, 7.23, 6.39], "O74": [0.06, 3.38, 5.32], "O75": [9.43, 0.44, 4.9], "O77": [8.75, 6.53, 7.49], "O78": [2.88, 4.55, 11.26], "O80": [8.0, 6.05, 5.1], "O81": [3.61, 0.46, 9.54], "O83": [3.3, 8.06, 5.1], "O84": [6.02, 7.83, 6.18], "O85": [5.4, 1.24, 2.41], "O86": [2.82, 5.52, 4.4], "O88": [2.13, 0.87, 7.14], "O89": [2.45, 8.67, 8.08], "O91": [2.02, 2.78, 9.23], "O92": [3.44, 9.65, 2.53], "O95": [1.45, 8.2, 3.5], "O97": [6.28, 5.38, 8.03], "O98": [2.05, 8.7, 0.43], "O99": [3.52, 6.74, 1.93], "O100": [7.07, 3.33, 3.68], "O102": [7.51, 7.54, 9.84], "O103": [3.91, 6.33, 7.26], "O105": [8.51, 8.49, 4.14], "C106": [7.6, 6.45, 0.07]}}, {"charge": "+2", "unpaired_electrons": 0, "carriers": "on or beside the defect", "lowest_of_the_charges_tried_at_fermi_levels": "above 1.33 eV and below 3.23 eV", "formation_energy_in_r2scan_ev": 0.01, "correction_included_in_hse06_ev": 0.94, "bonds_of_the_added_C": "O at 1.30, O at 1.32, Mg at 2.47 Å", "other_minima": [{"uncorrected_energy_over_this_in_hse06_ev": 0.19, "unpaired_electrons": 0}], "unpaired_electrons_tried_in_either_method": [0, 2], "starts": {"HSE06": 3, "r²SCAN": 42}, "largest_force_ev_per_angstrom": 0.023, "relaxed_positions_of_atoms_that_moved_over_0.15_angstrom": {"Al2": [6.29, 8.8, 10.21], "Al5": [8.9, -0.11, 6.55], "Al6": [9.59, 2.9, 6.84], "Al9": [5.15, 6.29, 8.74], "Al10": [3.31, 2.86, 10.67], "Al11": [4.09, 9.25, 8.38], "Al15": [7.93, 0.7, 9.07], "Al16": [1.48, 4.08, 8.28], "Al17": [3.13, 4.94, 2.77], "Al18": [1.86, 7.56, 1.87], "Al19": [8.92, 4.22, 1.08], "Al21": [6.91, 2.29, 2.27], "Al22": [2.98, 9.56, 4.21], "Al23": [2.31, 6.89, 7.76], "Al25": [0.24, 5.71, 2.91], "Al26": [8.99, 8.1, 8.15], "Al27": [1.85, 6.8, 4.85], "Al28": [1.16, 3.06, 1.7], "Al29": [2.2, 0.94, 8.81], "Al30": [5.34, 1.16, 8.99], "Mg31": [10.39, 6.1, 9.86], "Mg33": [3.82, 2.06, 3.1], "Mg34": [4.08, 4.38, 6.49], "Mg36": [2.77, 5.84, 10.67], "Mg37": [8.81, 4.19, 4.44], "Mg39": [6.39, 3.71, 9.66], "Mg41": [9.81, 6.74, 5.95], "Mg42": [5.46, 6.72, 1.49], "Mg43": [1.23, 9.31, 6.56], "Mg44": [2.88, 0.01, 0.89], "Mg45": [10.27, 9.06, 3.53], "O47": [1.66, 5.74, 9.0], "O49": [5.64, 8.7, 1.23], "O50": [0.34, 5.58, 4.77], "O51": [4.74, 5.81, -0.24], "O53": [8.53, 5.67, 10.6], "O54": [1.42, 4.24, 3.05], "O56": [0.78, 6.3, 1.22], "O57": [1.33, 9.95, 4.57], "O59": [5.07, 10.32, 7.43], "O60": [9.35, 1.31, 7.6], "O62": [10.45, 3.54, 0.46], "O63": [2.64, 1.89, 1.39], "O65": [4.62, 2.53, 6.65], "O66": [5.21, 8.06, 9.01], "O68": [10.36, 3.64, 8.22], "O69": [10.23, 8.0, 9.38], "O71": [9.83, 8.78, 6.63], "O72": [0.14, 1.83, 2.49], "O73": [1.21, 7.16, 6.45], "O76": [8.02, 9.57, 8.11], "O77": [8.7, 6.46, 7.59], "O78": [2.62, 4.18, 11.55], "O81": [3.7, 0.26, 9.54], "O83": [3.2, 7.98, 4.88], "O85": [5.42, 1.35, 2.19], "O87": [2.13, 4.12, 6.71], "O88": [2.13, 0.79, 7.1], "O89": [2.55, 8.59, 8.05], "O91": [2.14, 2.71, 9.25], "O92": [3.5, 9.86, 2.57], "O94": [7.43, 3.32, 0.9], "O95": [0.96, 7.48, 3.39], "O97": [6.39, 5.17, 8.25], "O99": [3.32, 6.59, 2.03], "O101": [6.44, 0.1, 9.98], "O102": [7.66, 7.6, 10.12], "O103": [3.92, 6.23, 7.41], "C106": [7.62, 6.59, 0.29]}}, {"charge": "+1", "unpaired_electrons": 1, "carriers": "on or beside the defect", "formation_energy_in_r2scan_ev": 2.72, "correction_included_in_hse06_ev": 0.29, "bonds_of_the_added_C": "O at 1.22, Mg at 2.21 Å", "atoms_with_most_spin": [{"atom": "C106", "spin": 0.69}, {"atom": "O51", "spin": 0.15, "from_the_added_atom_angstrom": 1.2, "bonds": "C at 1.22, Mg at 2.12, Mg at 2.12 Å"}], "unpaired_electrons_tried_in_either_method": [1], "starts": {"HSE06": 2, "r²SCAN": 32}, "largest_force_ev_per_angstrom": 0.026, "relaxed_positions_of_atoms_that_moved_over_0.15_angstrom": {"Al3": [5.32, 10.27, 2.39], "Al9": [7.55, 6.11, 9.17], "Al13": [7.21, 7.47, 4.58], "Al26": [8.76, 8.25, 8.28], "Al30": [5.23, 1.06, 8.93], "Mg34": [4.05, 4.38, 6.62], "Mg36": [4.48, 6.01, 9.03], "Mg39": [6.48, 3.46, 9.74], "Mg41": [9.87, 6.76, 6.1], "Mg42": [4.97, 7.32, 2.31], "O49": [5.6, 8.87, 1.4], "O51": [5.71, 5.25, 0.08], "O55": [5.91, 6.52, 3.77], "O65": [4.62, 2.49, 6.67], "O66": [4.64, 7.94, 9.44], "O81": [3.57, 0.25, 9.48], "O83": [3.38, 7.97, 4.33], "O84": [6.14, 8.14, 5.86], "O85": [5.52, 1.58, 2.24], "O97": [6.38, 5.13, 8.28], "O99": [3.28, 6.42, 1.92], "O101": [6.26, 0.0, 10.02], "C106": [5.97, 5.72, 1.17]}}, {"charge": "0", "unpaired_electrons": 0, "carriers": "on or beside the defect", "lowest_of_the_charges_tried_at_fermi_levels": "above 3.23 eV and below 3.77 eV", "formation_energy_in_r2scan_ev": 4.78, "bonds_of_the_added_C": "O at 1.27, Al at 1.97, Al at 2.04 Å", "other_minima": [{"uncorrected_energy_over_this_in_hse06_ev": 0.29, "unpaired_electrons": 2}, {"uncorrected_energy_over_this_in_hse06_ev": 1.14, "unpaired_electrons": 2}, {"uncorrected_energy_over_this_in_hse06_ev": 1.76, "unpaired_electrons": 0}], "unpaired_electrons_tried_in_either_method": [0, 2], "starts": {"HSE06": 4, "r²SCAN": 29}, "largest_force_ev_per_angstrom": 0.017, "relaxed_positions_of_atoms_that_moved_over_0.15_angstrom": {"Al7": [7.89, 10.43, 4.11], "Al13": [6.97, 7.25, 4.51], "Mg41": [9.73, 6.91, 5.8], "Mg45": [10.86, 8.98, 2.95], "O47": [1.25, 6.05, 8.57], "O55": [5.92, 6.27, 3.47], "O75": [9.52, 0.42, 5.04], "O78": [3.2, 4.57, 9.32], "O95": [1.28, 7.31, 2.96], "O99": [3.45, 6.29, 1.65], "O105": [9.53, 7.9, 3.87], "C106": [8.39, 8.47, 3.91]}}, {"charge": "−1", "unpaired_electrons": 1, "carriers": "on or beside the defect", "lowest_of_the_charges_tried_at_fermi_levels": "above 3.77 eV and below 4.49 eV", "formation_energy_in_r2scan_ev": 7.55, "correction_included_in_hse06_ev": 0.09, "bonds_of_the_added_C": "O at 1.42, Al at 1.91, Al at 2.01 Å", "atoms_with_most_spin": [{"atom": "C106", "spin": 0.74}], "unpaired_electrons_tried_in_either_method": [1, 3], "starts": {"HSE06": 2, "r²SCAN": 36}, "largest_force_ev_per_angstrom": 0.008, "relaxed_positions_of_atoms_that_moved_over_0.15_angstrom": {"Al1": [5.81, 4.56, 4.03], "Al4": [1.54, 4.13, 4.94], "Al13": [6.96, 7.28, 4.45], "Al25": [-0.15, 6.24, 2.86], "Mg41": [9.72, 6.97, 5.68], "Mg45": [10.59, 9.14, 3.19], "O47": [1.24, 6.03, 8.63], "O50": [0.4, 5.67, 4.55], "O54": [1.65, 4.17, 2.87], "O55": [5.82, 6.26, 3.5], "O56": [0.42, 6.33, 1.11], "O78": [3.23, 4.54, 9.25], "O80": [7.99, 5.98, 5.21], "O83": [3.33, 8.06, 4.68], "O95": [1.33, 7.54, 3.04], "O99": [3.37, 6.26, 1.66], "O105": [9.53, 7.6, 3.63], "C106": [8.31, 8.33, 3.62]}}, {"charge": "−2", "unpaired_electrons": 0, "carriers": "on or beside the defect", "formation_energy_in_r2scan_ev": 11.74, "correction_included_in_hse06_ev": 0.65, "bonds_of_the_added_C": "O at 1.55, Al at 1.94, Al at 2.03, Mg at 2.05, Mg at 2.21 Å", "other_minima": [{"uncorrected_energy_over_this_in_hse06_ev": 0.11, "unpaired_electrons": 0}, {"uncorrected_energy_over_this_in_hse06_ev": 0.3, "unpaired_electrons": 2}], "unpaired_electrons_tried_in_either_method": [0, 2], "starts": {"HSE06": 3, "r²SCAN": 30}, "largest_force_ev_per_angstrom": 0.036, "relaxed_positions_of_atoms_that_moved_over_0.15_angstrom": {"Al4": [1.56, 4.13, 4.92], "Al7": [8.01, 10.16, 4.02], "Al25": [-0.27, 6.2, 2.71], "Mg41": [9.65, 7.14, 5.63], "Mg45": [10.52, 8.95, 3.13], "O47": [1.26, 6.06, 8.59], "O50": [0.32, 5.72, 4.46], "O54": [1.72, 4.14, 2.88], "O75": [9.48, 0.46, 5.05], "O78": [3.21, 4.55, 9.26], "O80": [8.01, 5.9, 5.21], "O87": [2.22, 4.12, 6.62], "O93": [10.17, 9.63, 1.35], "O95": [1.24, 7.53, 2.99], "O96": [9.33, 4.63, 2.51], "O105": [9.04, 7.37, 2.72], "C106": [8.77, 8.28, 3.95]}}, {"charge": "−3", "unpaired_electrons": 1, "carriers": "on or beside the defect", "lowest_of_the_charges_tried_at_fermi_levels": "above 4.49 eV", "formation_energy_in_r2scan_ev": 14.61, "correction_included_in_hse06_ev": 1.25, "bonds_of_the_added_C": "Al at 1.95, Al at 1.99, Al at 2.06, Mg at 2.59 Å", "atoms_with_most_spin": [{"atom": "C106", "spin": 0.8}], "other_minima": [{"uncorrected_energy_over_this_in_hse06_ev": 1.67, "unpaired_electrons": 1, "carriers": "some trapped elsewhere in the film"}], "unpaired_electrons_tried_in_either_method": [1], "starts": {"HSE06": 3, "r²SCAN": 17}, "largest_force_ev_per_angstrom": 0.023, "relaxed_positions_of_atoms_that_moved_over_0.15_angstrom": {"Al1": [5.77, 4.6, 4.03], "Al4": [1.77, 3.92, 5.04], "Al7": [7.84, 10.39, 4.17], "Al8": [3.33, 1.44, 6.07], "Al9": [7.46, 6.47, 10.86], "Al13": [7.14, 7.42, 4.1], "Al17": [3.06, 5.02, 2.93], "Al22": [2.78, 9.49, 4.02], "Al25": [-0.88, 6.37, 2.51], "Al27": [1.68, 7.12, 4.57], "Mg31": [9.96, 5.9, 8.99], "Mg32": [6.61, 2.46, 6.57], "Mg34": [4.29, 4.33, 7.22], "Mg36": [4.73, 6.1, 9.12], "Mg37": [8.73, 4.23, 4.4], "Mg39": [6.41, 3.82, 9.82], "Mg41": [9.46, 7.27, 5.72], "Mg42": [5.27, 6.81, 1.81], "Mg43": [1.04, 9.34, 6.47], "O47": [1.3, 6.02, 8.66], "O49": [5.39, 8.79, 1.35], "O50": [-0.1, 6.92, 4.02], "O51": [5.91, 5.79, 0.23], "O54": [1.65, 3.98, 2.99], "O55": [5.51, 6.33, 3.7], "O56": [0.37, 6.57, 1.3], "O57": [1.14, 9.98, 4.56], "O58": [5.64, 4.66, 5.76], "O65": [4.58, 2.23, 7.08], "O66": [4.63, 8.04, 9.37], "O67": [2.53, 2.29, 4.7], "O71": [9.68, 8.98, 6.77], "O73": [0.98, 7.23, 6.21], "O74": [0.02, 3.46, 5.32], "O75": [9.37, 0.74, 5.05], "O77": [8.5, 6.58, 7.53], "O78": [3.31, 4.55, 9.29], "O80": [7.91, 6.0, 5.08], "O83": [3.17, 8.1, 5.05], "O86": [2.55, 5.55, 4.55], "O92": [3.39, 10.35, 2.53], "O95": [1.85, 8.14, 3.04], "O96": [9.39, 4.53, 2.57], "O97": [6.15, 4.95, 8.16], "O98": [1.98, 8.68, 0.41], "O99": [3.29, 6.23, 1.71], "O100": [7.03, 3.41, 3.7], "O102": [7.36, 7.89, 9.78], "O104": [4.4, 3.94, 3.13], "O105": [8.51, 8.72, 4.26], "C106": [7.83, 6.96, 2.21]}}]}